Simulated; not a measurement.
{"series": "exchange with a surface group, as the crystal changes (reaction: NH₃(g) + Cl* → NH₂* + HCl(g); face: (11-20); cover of the other sites: none; other atom's group: H)", "what_changes": "the crystal", "about": "These values are gathered from the members' own records, and the series may have further members that aren't given here. A pair of members is compared in the methods that have both. The methods disagree on it if two put it in opposite orders, each by more than any stated margin, and it's otherwise too close to tell if one is within that margin. Signs are counted likewise. A percentage is null where the mean size is within the margin. Agreement between methods doesn't show that they're right.", "quantities": [{"quantity": "the largest rise on the whole way from the reactants to the products, any desorption included, in eV", "methods_and_checks": ["Plane-wave PAW DFT on slabs in VASP 6.6.1, with no zero-point terms. A learned potential proposed the structures, r²SCAN+rVV10 converged them, and any other method is a single point on those. This sort of step hasn't been checked against measurements. Where 17 of our saddles' energies from the gas were set against experiments, mostly for small molecules on silicon and metals, r²SCAN+rVV10 was off by 0.38 eV on average (70% of their mean size), and too low in 16. On the same structures the error was 0.30 eV (55%) in rev-vdW-DF2, 0.28 eV (51%) in RPBE. These checks, and any counts of repeated searches, are from calculations in our DFT code, another code. On our DFT code's structures for 81 cases, VASP's barriers and energies differed from that code's by a mean 0.016 eV in r²SCAN+rVV10 (1.4% of their mean size), by 0.009 eV or less in HSE06-D3(BJ) and RPBE (under 1%), and by 0.031 eV in rev-vdW-DF2 (3%). In the 38 quickest of 64 cases that were repeated whole, r²SCAN+rVV10's values differed by a median 0.013 eV (1%). But three of those searches ended with another path or site, and had values up to fourfold, or 1.5 eV, apart. RPBE has no dispersion term, so can put a state that dispersion binds, as it does a large adsorbed molecule, far too high. The methods' agreement is therefore also counted without it."], "members": [{"member": "AlN, at a surface Al atom", "note": "No saddle was found. Its own record lists a doubt. It counts from the gas bound at another site.", "r²SCAN+rVV10": 3.19, "HSE06-D3(BJ)": 3.22, "rev-vdW-DF2": 2.92, "RPBE": 2.46}, {"member": "GaN, at a surface Ga atom", "note": "No saddle was found. Its own record lists a doubt. It counts from the gas bound at another site. In its lowest product the fragment is on a neighbouring Ga atom, and the group's own site is bare, so the reaction energy includes any difference between those sites.", "r²SCAN+rVV10": 2.94, "HSE06-D3(BJ)": 2.96, "rev-vdW-DF2": 2.66, "RPBE": 2.15}], "agreement": {"margin": 0.03, "all methods but RPBE": {"on_each_member's_sign": {"agree": 2, "disagree": 0}, "on_each_pair's_order": {"agree": 1, "disagree": 0}}, "all methods": {"on_each_member's_sign": {"agree": 2, "disagree": 0}, "on_each_pair's_order": {"agree": 1, "disagree": 0}}, "HSE06-D3(BJ) against r²SCAN+rVV10": {"on_each_member's_sign": {"agree": 2, "disagree": 0}, "on_each_pair's_order": {"agree": 1, "disagree": 0}, "mean_difference": 0.025, "mean_absolute_difference_as_percent_of_the_mean_size": 0.8, "mean_absolute_difference_in_changes_between_members_as_percent_of_their_mean_size": 4.0}, "rev-vdW-DF2 against r²SCAN+rVV10": {"on_each_member's_sign": {"agree": 2, "disagree": 0}, "on_each_pair's_order": {"agree": 1, "disagree": 0}, "mean_difference": -0.275, "mean_absolute_difference_as_percent_of_the_mean_size": 9.0, "mean_absolute_difference_in_changes_between_members_as_percent_of_their_mean_size": 4.0}, "RPBE against r²SCAN+rVV10": {"on_each_member's_sign": {"agree": 2, "disagree": 0}, "on_each_pair's_order": {"agree": 1, "disagree": 0}, "mean_difference": -0.76, "mean_absolute_difference_as_percent_of_the_mean_size": 24.8, "mean_absolute_difference_in_changes_between_members_as_percent_of_their_mean_size": 24.0}}}, {"quantity": "the adsorption energy, in eV", "methods_and_checks": ["Plane-wave PAW DFT on slabs in VASP 6.6.1, with no zero-point terms. A learned potential proposed the structures, r²SCAN+rVV10 converged them, and any other method is a single point on those. This sort of step hasn't been checked against measurements. Where 17 of our saddles' energies from the gas were set against experiments, mostly for small molecules on silicon and metals, r²SCAN+rVV10 was off by 0.38 eV on average (70% of their mean size), and too low in 16. On the same structures the error was 0.30 eV (55%) in rev-vdW-DF2, 0.28 eV (51%) in RPBE. These checks, and any counts of repeated searches, are from calculations in our DFT code, another code. On our DFT code's structures for 81 cases, VASP's barriers and energies differed from that code's by a mean 0.016 eV in r²SCAN+rVV10 (1.4% of their mean size), by 0.009 eV or less in HSE06-D3(BJ) and RPBE (under 1%), and by 0.031 eV in rev-vdW-DF2 (3%). In the 38 quickest of 64 cases that were repeated whole, r²SCAN+rVV10's values differed by a median 0.013 eV (1%). But three of those searches ended with another path or site, and had values up to fourfold, or 1.5 eV, apart. RPBE has no dispersion term, so can put a state that dispersion binds, as it does a large adsorbed molecule, far too high. The methods' agreement is therefore also counted without it."], "members": [{"member": "AlN, at a surface Al atom", "note": "Its own record lists a doubt.", "r²SCAN+rVV10": -2.23, "HSE06-D3(BJ)": -2.2, "rev-vdW-DF2": -2.07, "RPBE": -1.5}, {"member": "GaN, at a surface Ga atom", "note": "Its own record lists a doubt. In its lowest product the fragment is on a neighbouring Ga atom, and the group's own site is bare, so the reaction energy includes any difference between those sites.", "r²SCAN+rVV10": -2.0, "HSE06-D3(BJ)": -1.95, "rev-vdW-DF2": -1.82, "RPBE": -1.21}], "agreement": {"margin": 0.03, "all methods but RPBE": {"on_each_member's_sign": {"agree": 2, "disagree": 0}, "on_each_pair's_order": {"agree": 1, "disagree": 0}}, "all methods": {"on_each_member's_sign": {"agree": 2, "disagree": 0}, "on_each_pair's_order": {"agree": 1, "disagree": 0}}, "HSE06-D3(BJ) against r²SCAN+rVV10": {"on_each_member's_sign": {"agree": 2, "disagree": 0}, "on_each_pair's_order": {"agree": 1, "disagree": 0}, "mean_difference": 0.04, "mean_absolute_difference_as_percent_of_the_mean_size": 1.9, "mean_absolute_difference_in_changes_between_members_as_percent_of_their_mean_size": 8.7}, "rev-vdW-DF2 against r²SCAN+rVV10": {"on_each_member's_sign": {"agree": 2, "disagree": 0}, "on_each_pair's_order": {"agree": 1, "disagree": 0}, "mean_difference": 0.17, "mean_absolute_difference_as_percent_of_the_mean_size": 8.0, "mean_absolute_difference_in_changes_between_members_as_percent_of_their_mean_size": 8.7}, "RPBE against r²SCAN+rVV10": {"on_each_member's_sign": {"agree": 2, "disagree": 0}, "on_each_pair's_order": {"agree": 1, "disagree": 0}, "mean_difference": 0.76, "mean_absolute_difference_as_percent_of_the_mean_size": 35.9, "mean_absolute_difference_in_changes_between_members_as_percent_of_their_mean_size": 26.1}}}, {"quantity": "the reaction energy, in eV", "methods_and_checks": ["Plane-wave PAW DFT on slabs in VASP 6.6.1, with no zero-point terms. A learned potential proposed the structures, r²SCAN+rVV10 converged them, and any other method is a single point on those. This sort of step hasn't been checked against measurements. Where 17 of our saddles' energies from the gas were set against experiments, mostly for small molecules on silicon and metals, r²SCAN+rVV10 was off by 0.38 eV on average (70% of their mean size), and too low in 16. On the same structures the error was 0.30 eV (55%) in rev-vdW-DF2, 0.28 eV (51%) in RPBE. These checks, and any counts of repeated searches, are from calculations in our DFT code, another code. On our DFT code's structures for 81 cases, VASP's barriers and energies differed from that code's by a mean 0.016 eV in r²SCAN+rVV10 (1.4% of their mean size), by 0.009 eV or less in HSE06-D3(BJ) and RPBE (under 1%), and by 0.031 eV in rev-vdW-DF2 (3%). In the 38 quickest of 64 cases that were repeated whole, r²SCAN+rVV10's values differed by a median 0.013 eV (1%). But three of those searches ended with another path or site, and had values up to fourfold, or 1.5 eV, apart. RPBE has no dispersion term, so can put a state that dispersion binds, as it does a large adsorbed molecule, far too high. The methods' agreement is therefore also counted without it."], "members": [{"member": "AlN, at a surface Al atom", "note": "Its own record lists a doubt.", "r²SCAN+rVV10": 0.95, "HSE06-D3(BJ)": 1.01, "rev-vdW-DF2": 0.85, "RPBE": 0.96}, {"member": "GaN, at a surface Ga atom", "note": "Its own record lists a doubt. In its lowest product the fragment is on a neighbouring Ga atom, and the group's own site is bare, so the reaction energy includes any difference between those sites.", "r²SCAN+rVV10": 0.87, "HSE06-D3(BJ)": 0.9, "rev-vdW-DF2": 0.8, "RPBE": 0.85}], "agreement": {"margin": 0.03, "all methods but RPBE": {"on_each_member's_sign": {"agree": 2, "disagree": 0}, "on_each_pair's_order": {"agree": 1, "disagree": 0}}, "all methods": {"on_each_member's_sign": {"agree": 2, "disagree": 0}, "on_each_pair's_order": {"agree": 1, "disagree": 0}}, "HSE06-D3(BJ) against r²SCAN+rVV10": {"on_each_member's_sign": {"agree": 2, "disagree": 0}, "on_each_pair's_order": {"agree": 1, "disagree": 0}, "mean_difference": 0.045, "mean_absolute_difference_as_percent_of_the_mean_size": 4.9, "mean_absolute_difference_in_changes_between_members_as_percent_of_their_mean_size": 37.5}, "rev-vdW-DF2 against r²SCAN+rVV10": {"on_each_member's_sign": {"agree": 2, "disagree": 0}, "on_each_pair's_order": {"agree": 1, "disagree": 0}, "mean_difference": -0.085, "mean_absolute_difference_as_percent_of_the_mean_size": 9.3, "mean_absolute_difference_in_changes_between_members_as_percent_of_their_mean_size": 37.5}, "RPBE against r²SCAN+rVV10": {"on_each_member's_sign": {"agree": 2, "disagree": 0}, "on_each_pair's_order": {"agree": 1, "disagree": 0}, "mean_difference": -0.005, "mean_absolute_difference_as_percent_of_the_mean_size": 1.6, "mean_absolute_difference_in_changes_between_members_as_percent_of_their_mean_size": 37.5}}}]}